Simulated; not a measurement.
{"formula": "Na3SrEu2BiSb2", "space_group": "Amm2", "property": "Bader charges", "method": {"name": "r²SCAN+rVV10, with Bader's analysis of the density", "program": "our DFT code", "known_error": "In our tests on over 100 crystals, our DFT code's and VASP's mean charges of an element differed by 0.01 e in the median, and by about 0.3 e at most, in perchlorates, where our DFT code's match a calculation with all the electrons."}, "notes": ["A Bader charge is not an oxidation state: in a salt it's usually smaller, and in an alloy it also counts how the atoms share the space.", "Our own script averages the atoms' charges, and gives any maximum of the density on a bond between two like atoms of a non-metal or metalloid to those atoms.", "The values leave out spin–orbit coupling.", "The remaining notes are on the crystal's structure and ground state.", "r²SCAN can make the volume of a compound of divalent Eu 5% too small.", "r²SCAN puts europium's filled 4f states too high, so the real gap may be much wider than r²SCAN's.", "The ground state's two gaps alone don't show whether spin–orbit coupling has inverted the bands.", "With spin–orbit coupling a gap in r²SCAN+rVV10 is usually too narrow, unless the bands are inverted, so it needn't be nearer the real one than the gap without.", "r²SCAN+rVV10 can choose the wrong magnetic order, or give one to a crystal that really has none."], "caution": "The crystal's structure or ground state is in some doubt; see the notes after the results.", "values": {"mean_charges_e": {"Na": 0.77, "Sr": 1.37, "Eu": 1.26, "Bi": -2.08, "Sb": -2.05}, "mean_basin_volumes_Å3": {"Na": 10.2, "Sr": 22.9, "Eu": 25.6, "Bi": 62.8, "Sb": 55.6}}, "structure": {"cell": {"a": 4.834, "b": 14.19, "c": 8.126}, "sites": [["Na", "2a", 0, 0, 0], ["Na", "4d", 0, 0.122, 0.3667], ["Sr", "2b", 0.5, 0, 0.6695], ["Eu", "4e", 0.5, 0.2109, 0.0356], ["Bi", "2b", 0.5, 0, 0.2408], ["Sb", "4d", 0, 0.1686, 0.7465]], "relaxed_in": "r²SCAN+rVV10", "starting_structure": "a calculated one from the Open Quantum Materials Database"}, "ground_state": {"method": "r²SCAN+rVV10", "program": "our DFT code", "energy_above_hull_meV_per_atom": 3, "magnetic_order": "antiferromagnetic", "kind_of_order_is_decided_in_this_method": false}, "notes_on_the_results": {"notes": ["The remaining notes are on the crystal's structure and ground state.", "The magnetic order is undecided, since the lowest states are too close to rank with confidence."]}, "run_times": {"this_property": ["Our DFT code, r²SCAN+rVV10 single point with Bader charges (18 atoms, 162 k-points, spin-polarised): 91 s on 16 vCPUs (Intel Xeon)."]}}